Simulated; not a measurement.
{"formula": "B13C2", "space_group": "R-3m", "property": "dilute substitutional solute", "of": {"solute": "Zr"}, "method": {"name": "r²SCAN supercell, relaxed in a fixed cell and corrected for its strain", "program": "dft", "known_error": "In pure non-magnetic metals, plain r²SCAN missed 22 measured heats of solution by 0.13 eV on average and up to 0.5, 32 changes of volume by 0.6 Å³ and up to 3.8, with transition metals' the worst, and 18 bindings with a vacancy by 0.07 eV and up to 0.2, and all three heats at saturation were 0.3 to 0.7 eV too high; no compound was checked."}, "notes": ["One atom of Zr took the place of one of B or C in a supercell of 105 atoms that repeats every 9.5 Å, and the atoms were relaxed in the fixed cell. Each of four unlike sites was calculated.", "No site between the atoms was calculated. Each relaxation kept its starting symmetry, so a lower form with less would have been missed. Zero-point motion and the entropy of vibrations are left out.", "An element's sites are numbered in the order in which the structure lists them."], "caution": "Some of these results are doubtful; see the notes after them.", "values": {"replaces": "B", "site": ["B", "3a", 0, 0, 0], "heat_of_solution_from_its_element_eV": -1.74, "chemical_potential_of_the_replaced_atom_for_that_heat_from_its_element_eV": -0.02, "heat_of_solution_at_saturation_eV": 1.4, "change_of_volume_Å3_per_solute_atom": 4.9}, "structure": {"cell": {"a": 5.646, "c": 12.091}, "sites": [["B", "3a", 0, 0, 0], ["B", "18h", 0.1054, 0.8946, 0.3868], ["B", "18h", 0.1616, 0.8384, 0.1418], ["C", "6c", 0, 0, 0.1189]], "relaxed_in": "r²SCAN", "starting_structure": "a calculated one from the Materials Project"}, "ground_state": {"method": "r²SCAN", "program": "dft", "energy_above_hull_meV_per_atom": 0, "magnetic_order": "none"}, "notes_on_the_results": {"notes": ["Its heat of solution on B1 is −1.74 eV, counted from ω-Zr (space group P6/mmm, lower in r²SCAN than its usual form), so dissolving it gives off heat. That is for the growth of the host that favours the solute most, with a chemical potential, counted from the element at 0 K, of −0.02 eV for B, in equilibrium with solid B₄C from the Materials Project. It would be −1.70 eV on C, −0.12 eV on B2 and 0.34 eV on B3, in the growth that favours each. So those differences aren't site preferences. In a growth in which the host is poorest in B, the Zr prefers the site of B1 to that of C by 0.18 eV. In a growth in which the host is poorest in C, the Zr prefers the site of B1 to that of C by 0.02 eV. At saturation the heat on B1 is 1.40 eV, with chemical potentials, counted from the elements at 0 K, of −3.15 eV for Zr and −0.02 eV for B, in equilibrium with solid B₄C from the Materials Project and solid ZrB₂ from the Materials Project. The higher that is, the less dissolves.", "Relaxing moves the nearest atoms: 2 C by 0.53 Å outwards on average. By the cell's stress and the host's bulk modulus, each atom of Zr would swell the crystal by 4.9 Å³, or 67% of a mean atom's volume. For the fixed cell's strain, 0.02 eV has been taken off its energy there. For so large a misfit, larger cells changed the heats by up to 0.2 eV in our tests. The Zr has next to no moment."]}, "run_times": {"this_property": ["Choice of a supercell: 1 s on 16 vCPUs (AMD EPYC).", "r²SCAN single point, 11 runs: from 24 s (105 atoms, 3×3×3 k-mesh, spin-polarised) to 3.8 min (105 atoms, 176 k-points) on 16 vCPUs, summing to 15 min.", "r²SCAN relaxation in a fixed cell, 8 runs (105 atoms, 3×3×3 k-mesh): from 15 s (5 steps) to 3.5 min (20 steps) on 16 vCPUs (AMD EPYC), summing to 10 min.", "Together these used 6.8 vCPU-hours.", "Its runs, timed or not, include those on the perfect crystal, but not any shared ones behind its elements' energies and its competing phases."]}}